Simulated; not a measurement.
{"formula": "CuGePS", "space_group": "R3m", "property": "point defect", "of": {"defect": "S on P's site"}, "method": {"name": "r²SCAN supercell at one k-point, searched from several starting structures in PBEsol, corrected for its size, and set against HSE06's band edges", "program": "VASP 6.6.1, with our DFT code for the band edges and the permittivity, and pydefect 0.10.1 for the correction", "known_error": "This sort of defect wasn't checked systematically, but donors' levels deeper than 0.1 eV were 0.4 eV from measured ones on average, and anion vacancies' 0.6 eV; formation energies were 0.5 eV off for Schottky and Frenkel pairs, nearly all in halides, and a like calculation of neutral oxygen vacancies was 0.8 eV off; those tests had no host whose gap r²SCAN closes."}, "notes": ["The remaining notes are on the crystal's structure and ground state.", "r²SCAN puts Cu's and Ag's filled d levels too high, so such a compound's gap is typically 0.6 to 1.1 eV too narrow, and can close."], "caution": "Some of these results are doubtful; see the notes after them.", "values": {"host_band_gap_eV": 0.64, "stable_charges": [1, 0], "transition_levels": [{"charges": "+1/0", "above_valence_band_eV": 0.5, "below_conduction_band_eV": 0.15}], "formation_energy_with_fermi_level_at_valence_band_top_eV": {"+1": 0.8, "0": 1.29, "-1": 2.0}, "formation_energy_with_fermi_level_in_mid_gap_eV": 1.12, "growth_for_these_energies": {"favours_the_defect": "most", "chemical_potentials_from_elements_at_0_K_eV": {"S": -0.6, "P": -0.22}, "in_equilibrium_with": ["elemental Ge", "solid GeS₂ from the Materials Project", "solid Cu₅Ge₂S₇ (structure by analogy)"]}, "opposite_growth": {"chemical_potentials_from_elements_at_0_K_eV": {"S": -0.82, "P": -0.22}, "in_equilibrium_with": ["solid CuGe₂P₃ from Alexandria", "solid Cu₂P from Alexandria", "solid CuP₂ from the Materials Project"], "adds_to_formation_energy_eV": 0.22}, "unpaired_electrons": {"+1": 0, "0": 1}}, "structure": {"cell": {"a": 3.747, "c": 18.463}, "sites": [["Cu", "3a", 0, 0, 0], ["Ge", "3a", 0, 0, 0.4928], ["P", "3a", 0, 0, 0.8798], ["S", "3a", 0, 0, 0.3731]], "relaxed_in": "r²SCAN", "starting_structure": "a calculated one, made by putting other elements into a structure from the Materials Project or the Crystallography Open Database and relaxing it with the learned potential PET-OMat"}, "ground_state": {"method": "r²SCAN", "program": "our DFT code", "energy_above_hull_meV_per_atom": 0, "magnetic_order": "none"}, "notes_on_the_results": {"notes": ["Charges from +1 to −1 were calculated, in a supercell of 48 atoms whose images lie 9.9 Å apart. There, at one mean-value k-point, away from Γ, VASP relaxed nine defect structures with PBEsol, and then, with r²SCAN, the best at each charge that the defect held. A relaxation stops, often at its first step in the second functional, once it is predicted to gain under 4 meV more in the first or 8 meV in the second, and that gain is counted. One that runs out of steps may have up to 50 meV left. The size correction (after Kumagai and Oba) uses a static permittivity of 11.7 to 13.2 by axis, from our DFT code's perturbation theory with r²SCAN. That functional gives this crystal next to no gap, so the permittivity is a rough one, from a coarse k-mesh that avoids the points of high symmetry.", "Aligned by the mean electrostatic potential, HSE06's valence-band top lies 0.53 eV below r²SCAN's, and its conduction-band bottom 0.06 eV above r²SCAN's, whose gap is 0.06 eV with the supercell's settings. Unless it is said below, a deep level stays put while those edges move, so its depth changes by that edge's shift.", "No negative state was found to be stable in the gap (though the crossing (0/−1) lies only 0.06 eV inside the conduction band).", "At a charge of +1, it has 1 Cu at 2.28 Å and 3 Ge at 2.45 Å, where P had 1 Cu at 2.22 Å and 3 Ge at 2.38 Å. At a charge of 0, with one unpaired electron and 30% of the atoms' spin on one Ge and one S, it has 1 Cu at 2.29 Å and 3 Ge at 2.40 to 2.56 Å, where P had 1 Cu at 2.22 Å and 3 Ge at 2.38 Å.", "Not every starting structure settled in the search for a distortion that traps an electron at a charge of +1, so a lower state at a charge of 0 may have been missed.", "The level (+1/0) lies inside r²SCAN's own valence band, and would leave the gap if it moved with that edge to HSE06's. Only the nearest neighbours are listed, so longer bonds may be left out."]}, "run_times": {"this_property": ["Our DFT code, r²SCAN single point, 2 runs (4 atoms): 5 s (108 k-points) and 19 s (2,916 k-points) on 4 vCPUs (AMD EPYC).", "Our DFT code, HSE06 single point with band energies, 2 runs (4 atoms, 196 k-points): 21 s (bands at 1 k-point) and 25 s (bands at 3 k-points) on 16 vCPUs (AMD EPYC).", "Our DFT code, HSE06 single point (4 atoms, 196 k-points): 13 s on 16 vCPUs (AMD EPYC).", "Our DFT code, r²SCAN single point with band energies (4 atoms, 256 k-points, bands at 4 k-points): 6 s on 4 vCPUs (AMD EPYC).", "Our DFT code, r²SCAN DFPT permittivity and Born charges with their ground state (4 atoms, 108 k-points): 81 s on 4 vCPUs (AMD EPYC).", "Our DFT code, r²SCAN DFPT Γ-point phonons with their ground state (4 atoms, 108 k-points): 3.5 min on 4 vCPUs (AMD EPYC).", "pydefect, finite-size charge corrections, 8 runs: 2 to 3 s each on 4 vCPUs, summing to 19 s.", "Its runs, timed or not, include those on the perfect crystal, and any on an element, but not those behind its hull of competing phases."]}}